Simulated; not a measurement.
{"formula": "MnNi2Ir", "space_group": "I-4m2", "property": "Mössbauer parameters", "of": {"nucleus": "193Ir"}, "method": {"name": "r²SCAN", "program": "dft", "known_error": "These runs use the DFT code's usual PAW data, as the ground state did."}, "notes": ["The hyperfine field rests on the calculated magnetic order, leaves out its orbital and dipolar parts, which can be as large, and isn't given as a value. It has hardly been tested at this nucleus, and may be several times off.", "Spin–orbit coupling is left out, which can move the gradients at and beside Ir. In our tests it moved some heavy elements' by next to nothing, and Bi's in Bi₂Se₃ by over half.", "The gradients are those of the magnetic state, whose order, uneven filling of the orbitals or slight distortion can give a site a gradient or an asymmetry that the structure's symmetry forbids.", "The remaining notes are on the crystal's structure and ground state.", "r²SCAN can give a metal moments that are too large, or that the real one lacks, and can choose the wrong order."], "structure": {"cell": {"a": 3.642, "c": 7.291}, "sites": [["Mn", "2a", 0, 0, 0], ["Ni", "2b", 0, 0, 0.5], ["Ni", "2c", 0, 0.5, 0.25], ["Ir", "2d", 0, 0.5, 0.75]], "relaxed_in": "r²SCAN", "starting_structure": "a calculated one from the Alexandria database"}, "values": {"sites": {"Ir": {"isomer_shift_mm_per_s": 1.08, "quadrupole_splitting_mm_per_s": 0.08, "Vzz_1e21_V_per_m2": 0.51, "asymmetry": 0, "Vzz_axis": "along c", "contact_hyperfine_field_T": null}}}, "ground_state": {"method": "r²SCAN", "program": "dft", "energy_above_hull_meV_per_atom": 50, "magnetic_order": "antiferromagnetic"}, "notes_on_the_results": {"notes": ["The parameters are for atoms at rest. Velocities are for the γ ray of 73 keV. The splitting has the sign of eQVzz, for the ground level's tabulated quadrupole moment Q of +751 mb (Stone, IAEA, INDC(NDS)-0833, 2021).", "At Ir the calculation gives a contact hyperfine field of zero.", "By Löwdin's projections in the DFT code, Ir's d orbitals hold 8.11 electrons, and dxy + dx²−y² − (dxz + dyz)/2 − dz² is +0.03, with z along the axis of Vzz. These counts move charge from anions to cations, so they compare only between sites with like neighbours, and to about 0.03 electron. A positive imbalance makes Vzz more positive, but uneven p orbitals, which aren't counted, often outweigh it.", "The isomer shift is against Ir metal, from the density at the nucleus by a straight line that is fitted to the measured shifts of 7 sites. So few sites make the known error itself unsure, and five of them are complex ions, which we calculated in salts of our own choice."]}, "run_times": {"this_property": ["r²SCAN single point with electric field gradients (8 atoms, 3,872 k-points, spin-polarised): 78 s on 16 vCPUs (Intel Xeon).", "r²SCAN single point with electric field gradients on a coarser k-mesh as a check (8 atoms, 1,960 k-points, spin-polarised): 4.5 min on 4 vCPUs (Intel Xeon).", "r²SCAN single point (8 atoms, 968 k-points, spin-polarised): 2.0 min on 4 vCPUs (AMD EPYC).", "Together these used 47 vCPU-minutes."]}}